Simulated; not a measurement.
{"formula": "K2PtAs2Se6", "space_group": "P-3", "property": "electric field gradients and quadrupole couplings", "method": {"name": "r²SCAN+rVV10", "program": "dft", "known_error": "In our tests on 74 crystals, 83 quadrupole couplings of various elements lay typically 10% from the measured ones, and within 25% four times in five, though small ones can be far off."}, "notes": ["The gradients are for atoms at rest. Vzz is the tensor's principal value of largest size. A coupling is the size of eQVzz/h, for the isotope's tabulated quadrupole moment Q (Stone, IAEA, INDC(NDS)-0833, 2021).", "Spin–orbit coupling is left out, which can move the gradients at and beside Pt. In our tests it moved some heavy elements' by next to nothing, and Bi's in Bi₂Se₃ by over half."], "caution": "The crystal's structure or ground state is in some doubt; see the notes after the results.", "structure": {"cell": {"a": 6.823, "c": 7.28}, "sites": [["K", "2d", "1/3", "2/3", 0.4119], ["Pt", "1a", 0, 0, 0], ["As", "2d", "1/3", "2/3", 0.9598], ["Se", "6g", 0.0986, 0.3267, 0.7869]], "relaxed_in": "r²SCAN+rVV10", "starting_structure": "a calculated one, made by putting other elements into a structure from the Materials Project or the Crystallography Open Database and relaxing it with the learned potential PET-OMat"}, "values": {"sites": {"K": {"Vzz_1e21_V_per_m2": -0.63, "asymmetry": 0.0, "isotope": "39K", "quadrupole_coupling_size_MHz": 0.915, "highest_NQR_line_MHz": 0.457}, "Pt": {"Vzz_1e21_V_per_m2": null}, "As": {"Vzz_1e21_V_per_m2": -16.0, "asymmetry": 0.0, "Vzz_axis": "along c", "isotope": "75As", "quadrupole_coupling_size_MHz": 120, "highest_NQR_line_MHz": 60.1}, "Se": {"Vzz_1e21_V_per_m2": -38.5, "asymmetry": 0.66}}}, "ground_state": {"method": "r²SCAN+rVV10", "program": "dft", "energy_above_hull_meV_per_atom": 20, "magnetic_order": "none"}, "notes_on_the_results": {"notes": ["In 10²¹ V/m², Vzz comes out as +4.12 (asymmetry 0.00) at Pt. That isn't given as a value, since it's what is left of large parts that cancel, on which our codes have disagreed.", "By Löwdin's projections, As's p orbital along the axis of Vzz holds 1.17 electrons, and the two across it 0.88 each on average. These counts move charge from anions to cations, so they compare only between sites with like neighbours, and to about 0.03 electron. In our tests such counts followed large changes of a gradient, but not always those of about 10%.", "The remaining notes are on the crystal's structure and ground state.", "At its size, the gap in r²SCAN+rVV10 is typically 20 to 40% too narrow, by our tests, and can be under half the real one."]}, "run_times": {"this_property": ["r²SCAN+rVV10 single point with electric field gradients (11 atoms, 150 k-points): 27 s on 4 vCPUs (Intel Xeon).", "r²SCAN+rVV10 single point (11 atoms, 150 k-points): 45 s on 4 vCPUs (Intel Xeon).", "Together these used 4.8 vCPU-minutes."]}}